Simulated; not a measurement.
{"formula": "TiO2", "space_group": "P4_2/mnm", "property": "point defect", "of": {"defect": "interstitial Zn"}, "method": {"name": "r²SCAN supercell at one k-point, searched from several starting structures in PBEsol, relaxed in VASP, given its energies by single points in our DFT code, corrected for its size, and set against HSE06's band edges, with VASP's changes of energy in a larger supercell of 192 atoms", "program": "VASP 6.6.1 for the supercells' structures, with our DFT code for their energies, our DFT code for the band edges and the permittivity, and pydefect 0.10.1 for the correction", "known_error": "This sort of defect wasn't checked systematically, but donors' levels deeper than 0.1 eV were 0.4 eV from measured ones on average, and anion vacancies' 0.6 eV; formation energies were 0.5 eV off for Schottky and Frenkel pairs, nearly all in halides, and a like calculation of neutral oxygen vacancies was 0.8 eV off; those tests had no larger supercell. All those tests but the oxygen vacancies' had VASP's energies for the supercells, and not our DFT code's. The cells weren't relaxed again in our DFT code, which would usually change the energies only slightly."}, "notes": ["Only its likeliest places were calculated, so a lower one may have been missed. Only the nearest neighbours are listed, so longer bonds may be left out. In such a compound of Ti, HSE06's gap may be too wide as well as too narrow, and the levels' depths err with it. The edges' error also passes into the formation energies of charged states, and of those with a shallow or localised carrier.", "The remaining notes are on the crystal's structure and ground state.", "A real form can lie above another if it is made at high pressure or temperature. DFT can also misrank two forms, as r²SCAN puts rutile above anatase, and hcp Co above bcc.", "The gap in r²SCAN is typically 20 to 30% too narrow, by our tests."], "caution": "Some of these results are doubtful; see the notes after them.", "structure": {"cell": {"a": 4.597, "c": 2.954}, "sites": [["Ti", "2a", 0, 0, 0], ["O", "4f", 0.3046, 0.3046, 0]], "relaxed_in": "r²SCAN", "starting_structure": "a measured one from the Crystallography Open Database"}, "values": {"host_band_gap_eV": 3.38, "stable_charges": [2, 1, 0], "further_charges_may_be_stable": true, "transition_levels": [{"charges": "+2/+1", "above_valence_band_eV": 3.25, "below_conduction_band_eV": 0.13, "kind": "electron localised at the defect"}, {"charges": "+1/0", "above_valence_band_eV": null, "below_conduction_band_eV": null}], "formation_energy_with_fermi_level_at_valence_band_top_eV": {"+2": -4.2, "+1": -0.95, "0": null}, "formation_energy_with_fermi_level_in_mid_gap_eV": -0.82, "growth_for_these_energies": {"favours_the_defect": "most", "chemical_potentials_from_elements_at_0_K_eV": {"Zn": 0.0}, "in_equilibrium_with": ["elemental Zn"]}, "unpaired_electrons": {"+2": 0, "+1": 1}}, "ground_state": {"method": "r²SCAN", "program": "our DFT code", "energy_above_hull_meV_per_atom": 14, "magnetic_order": "none"}, "notes_on_the_results": {"notes": ["Charges from +2 to 0 were calculated, in a supercell of 78 atoms whose images lie 9.7 Å apart. There, at one mean-value k-point, away from Γ, VASP relaxed eight defect structures with PBEsol, and then, with r²SCAN, the best at each charge that the defect held. A relaxation stops, often at its first step in the second functional, once it is predicted to gain under 4 meV more in the first or 8 meV in the second, and that gain is counted. One that runs out of steps may have up to 50 meV left. The size correction (after Kumagai and Oba) uses a static permittivity of over 200.", "Aligned by the mean electrostatic potential, HSE06's valence-band top lies 0.62 eV below r²SCAN's, and its conduction-band bottom 0.57 eV above r²SCAN's, whose gap is 2.19 eV with the supercell's settings. Unless it is said below, a deep level stays put while those edges move, so its depth changes by that edge's shift.", "The formation energies and levels are from single points in our DFT code with r²SCAN, at the same k-point, on the structures that VASP relaxed: the perfect cell's and the defect's at a charge of +2, and also as the trapped electron distorts it. The elements' energies are our DFT code's too, as the chemical potentials are. The structures, the spins, the orbitals that decide which states count, the band masses and the changes in the larger supercell are VASP's. So are r²SCAN's own gap and band edges above.", "With r²SCAN, VASP also relaxed the states that are stable or nearly so in a larger supercell, of 192 atoms whose images lie 13.0 Å apart, and corrected them likewise. That changed their energies by +0.01 eV at +2 and −0.01 eV at +1 with the electron trapped. The results include those changes, while the structures and any other state's energy are the first cell's. Counting from the valence-band top, the first cell alone gave (+2/+1) at 3.27 eV; (+1/0) not settled.", "At the level (+2/+1) the electron is localised on a single Ti (one with 6 O neighbours). Its energy is taken from the orbital that it fills, in the distorted cell with that orbital empty, since r²SCAN would spread it out, and moves with the conduction-band bottom from r²SCAN to HSE06. The level (+1/0) isn't given: a further electron may well be held like the one before it, but this method can't show how deeply. It isn't known whether the defect can turn negative.", "At a charge of +2, it has 6 O at 1.88 to 2.15 Å. At a charge of +1 the defect has the localised electron. 55% of its orbital is on one Ti, with 25% in all on two more Ti nearby. The first Ti's 6 bonds to O, of 1.92 to 1.98 Å, lengthen by between 0.00 and 0.10 Å.", "These further numbers aren't settled. The distortion that traps the electron costs 0.65 eV, so that its light would peak at 2.60 eV.", "These numbers aren't settled, and are only for information. With the Fermi level at the valence-band top, the formation energy came out at 2.43 eV or less at a charge of 0. A bound isn't a run's energy, but that of the next charge with a weakly bound carrier added.", "With the Fermi level less than 2.10 eV above the valence-band top its energy is below zero, so it would form until it had pushed the Fermi level back.", "The functionals r²SCAN and HSE06 agree that this defect can turn positive (a donor level), and that it is stable at a charge of +2, +1 and 0. A level counts here however deep it is, and needn't dope the crystal. Further charges may be stable in each. The one level that can be compared is (+2/+1): r²SCAN and HSE06 put it 96% and 95% of the way up their gaps, and differ by 1% of the gap. Levels that aren't settled in r²SCAN or HSE06 are left out of this comparison, and the functionals may differ more on those. These results aren't independent: the hybrid starts from r²SCAN's structures and spins and tries no other charge, and r²SCAN takes HSE06's band edges. The defect wasn't calculated in DD-RSH-CAM. The programs differ too, since r²SCAN's energies are our DFT code's and a hybrid's are VASP's, which can account for part of any disagreement. In r²SCAN, the two programs put this defect's levels up to 0.01 eV apart, or 0.3% of the gap.", "The remaining notes are on the crystal's structure and ground state.", "The crystal lies 14 meV per atom above another structure of this formula, a measured one (COD 7206075) in space group I4_1/amd."]}, "run_times": {"this_property": ["Our DFT code, r²SCAN single point, 4 runs: from 5 s (6 atoms, 144 k-points) to 50 s (79 atoms, 1 k-point, charged cell) on 4 vCPUs, summing to 89 s.", "Our DFT code, HSE06 single point with band energies (6 atoms, 200 k-points, bands at 3 k-points): 17 s on 16 vCPUs (AMD EPYC).", "Our DFT code, r²SCAN single point with band energies, 2 runs (6 atoms, 490 k-points): 5 s (bands at 23 k-points) and 9 s (bands at 4 k-points) on 4 vCPUs (Intel Xeon).", "Our DFT code, r²SCAN DFPT Γ-point phonons, permittivity and Born charges with their ground state (6 atoms, 216 k-points, further k-points of its own for the field's response): 23 s on 4 vCPUs (AMD EPYC).", "Our DFT code, r²SCAN DFPT Γ-point phonons with their ground state (6 atoms, 882 k-points): 14 s on 16 vCPUs (AMD EPYC).", "pydefect, finite-size charge corrections, 15 runs: 1 to 4 s each on 4 vCPUs (AMD EPYC), summing to 35 s.", "Its runs, timed or not, include those on the perfect crystal, and any on an element, but not those behind its hull of competing phases."]}}